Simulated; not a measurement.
{"formula": "NbV5W6", "space_group": "Immm", "property": "electric field gradients and quadrupole couplings", "method": {"name": "r²SCAN", "program": "dft", "known_error": "In our tests on 74 crystals, 83 quadrupole couplings of various elements lay typically 10% from the measured ones, and within 25% four times in five, though small ones can be far off."}, "notes": ["The gradients are for atoms at rest. Vzz is the tensor's principal value of largest size. A coupling is the size of eQVzz/h, for the isotope's tabulated quadrupole moment Q (Stone, IAEA, INDC(NDS)-0833, 2021). A site's number counts its element's sites in the structure's order.", "Spin–orbit coupling is left out, which can move the gradients at and beside W. In our tests it moved some heavy elements' by next to nothing, and Bi's in Bi₂Se₃ by over half.", "We haven't compared a gradient at W1 and W2 with measurement, so the known error doesn't cover it."], "caution": "Some of these results are doubtful; see the notes after them.", "structure": {"cell": {"a": 4.381, "b": 6.196, "c": 13.108}, "sites": [["Nb", "2a", 0, 0, 0], ["V", "2d", 0.5, 0, 0.5], ["V", "4i", 0, 0, 0.333], ["V", "4j", 0.5, 0, 0.1685], ["W", "4h", 0, 0.2437, 0.5], ["W", "8l", 0, 0.2532, 0.1692]], "relaxed_in": "r²SCAN", "starting_structure": "a calculated one from the Alexandria database"}, "values": {"sites": {"Nb": {"Vzz_1e21_V_per_m2": -0.95, "asymmetry": 0.8, "Vzz_axis": "along c", "isotope": "93Nb", "quadrupole_coupling_size_MHz": 7.36, "highest_NQR_line_MHz": 1.16}, "V1": {"Vzz_1e21_V_per_m2": null}, "V2": {"Vzz_1e21_V_per_m2": null}, "V3": {"Vzz_1e21_V_per_m2": null}, "W1": {"Vzz_1e21_V_per_m2": 2.82, "asymmetry": 0.93}, "W2": {"Vzz_1e21_V_per_m2": 3.13, "asymmetry": 0.29}}}, "ground_state": {"method": "r²SCAN", "program": "dft", "energy_above_hull_meV_per_atom": 43, "magnetic_order": "none"}, "notes_on_the_results": {"notes": ["In 10²¹ V/m², Vzz comes out as +0.29 (asymmetry 0.26) at V1, +0.13 (asymmetry 0.94) at V2 and −0.1 (asymmetry 0.84) at V3. That isn't given as a value, since it changes much with the k-points.", "At Nb, a coarser mesh of k-points changes the gradient by 11%.", "By Löwdin's projections, Nb's d orbitals hold 4.53 electrons, and dxy + dx²−y² − (dxz + dyz)/2 − dz² is 0.00, with z along the axis of Vzz. These counts move charge from anions to cations, so they compare only between sites with like neighbours, and to about 0.03 electron. A positive imbalance makes Vzz more positive, but uneven p orbitals, which aren't counted, often outweigh it.", "At W1 and W2, a coarser mesh of k-points may change the gradient by up to a quarter, or by 0.04 × 10²¹ V/m² where it is small.", "Where the asymmetry is near 1, Vzz's sign and axis say little."]}, "run_times": {"this_property": ["r²SCAN single point with electric field gradients (12 atoms, 1,125 k-points): 18 s on 16 vCPUs (AMD EPYC).", "r²SCAN single point with electric field gradients (12 atoms, 480 k-points): 34 s on 4 vCPUs (AMD EPYC).", "r²SCAN single point (12 atoms, 480 k-points): 41 s on 4 vCPUs (AMD EPYC).", "Together these used 9.8 vCPU-minutes."]}}